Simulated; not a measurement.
{"formula": "Ta2Pd9Cu", "space_group": "P4/mmm", "property": "orbital make-up of the electronic states", "method": {"name": "r²SCAN, with Löwdin's projections of the states", "program": "our DFT code", "known_error": "In our tests on 61 crystals, our DFT code and VASP agreed within 0.05 eV on a centre and 1 point on a share nine times in ten, but another choice of orbitals often changes a share by 10 to 60% of itself, and typically moves a centre by 0.1 eV, or by 0.3 for an early metal's d and 0.7 for a metal's p."}, "notes": ["Our DFT code projects the states on free atoms' orbitals, made orthogonal by Löwdin's method, and our own script averages over energy, so counts and shares are approximate.", "A shell's centre is the mean energy of the middle 80% of its filled states, over all its element's atoms, and its marks are the means around their 10% and 90% points. Its count includes its share of the bonds, so a formally empty shell has one too.", "Energies are from the Fermi level, and states are counted down to −12 eV, or −17 for Ta 5d. A shell may have gaps between its marks, so its centre is a mean and needn't be a level. Weight in a distant band can pull a mark far out, and the centre too.", "Densities of states are of both spins, and are converged to about 5%, except beside narrow peaks and in dips. Those at the Fermi level are averaged over about 0.1 eV, so beside a steep edge they take in its tail.", "The rest of the states lies in shells that aren't named, such as most elements' outer s, or in no orbital, as between the atoms. Most metals' empty p shells aren't projected on, so their neighbours' counts and shares take in part of that weight.", "These states are calculated without spin–orbit coupling, which would split Ta 5d."], "values": {"filled_shells": {"Ta 5d": {"electrons_per_atom": 3.6, "centre_eV": -3.69, "lower_mark_eV": -5.8, "upper_mark_eV": -0.9}, "Pd 4d": {"electrons_per_atom": 9.2, "centre_eV": -3.42, "lower_mark_eV": -5.5, "upper_mark_eV": -1.2}, "Cu 3d": {"electrons_per_atom": 9.8, "centre_eV": -1.83, "lower_mark_eV": -3.3, "upper_mark_eV": -0.9}}, "states_at_the_fermi_level_per_eV_per_atom": 0.25, "mean_states_per_eV_per_atom_in_ranges_from_the_fermi_level": {"−1.5 to 0 eV": 0.97, "−0.3 to 0 eV": 0.31, "0 to 0.3 eV": 0.17, "0 to 1.5 eV": 0.71}, "shares_at_the_fermi_level_percent": {"Pd 4d": 35, "Ta 5d": 25, "Cu 3d": 12, "the rest": 27}, "states_at_the_fermi_level_per_eV_per_atom_of_its_element": {"Ta 5d": 0.38, "Pd 4d": 0.12, "Cu 3d": 0.38}}, "structure": {"cell": {"a": 3.915, "c": 11.672}, "sites": [["Ta", "2g", 0, 0, 0.322], ["Pd", "1c", 0.5, 0.5, 0], ["Pd", "2e", 0, 0.5, 0.5], ["Pd", "2h", 0.5, 0.5, 0.3352], ["Pd", "4i", 0, 0.5, 0.1681], ["Cu", "1a", 0, 0, 0]], "relaxed_in": "r²SCAN", "starting_structure": "a calculated one from the Alexandria database"}, "ground_state": {"method": "r²SCAN", "program": "our DFT code", "energy_above_hull_meV_per_atom": 1, "magnetic_order": "none"}, "notes_on_the_results": {"notes": ["Within 1.5 eV of the Fermi level the density of states, per eV and atom and averaged over about 0.1 eV, is highest (1.64) at −1.30 eV. Within 1.5 eV of the Fermi level it is lowest (0.11) at +0.30 eV."]}, "run_times": {"this_property": ["Our DFT code, r²SCAN single point with density of states (12 atoms, 243 k-points, 1,734-point k-mesh for the density of states): 22 s on 16 vCPUs (AMD EPYC)."]}}